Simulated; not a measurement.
{"formula": "InVBr2F", "space_group": "P4/mmm", "property": "magnetic ground state among collinear orders", "method": {"name": "r²SCAN+U (U = 1 eV on V)", "program": "dft", "known_error": "On oxides and halides with a U in our tests, it told rightly whether a magnet has a net moment or is an antiferromagnet in 158 of 184, missed measured ordered moments by 0.3 μB on average, and gave an order to 10 of 11 that really have none. Its competing phases and elements may have used any of our builds. Put on one zero, their energies agreed within 0.13 meV per atom in nine of ten, but about one magnetic run in fifty ended in another state."}, "notes": ["The moments are spins alone, and a site's is that within a sphere whose radius is about 0.4 of its atom's shortest bond.", "In our tests on five chlorides and bromides, the gap in r²SCAN with a U was up to 1.5 eV too narrow. We have tested no fluoride, whose gap may be several eV too narrow."], "caution": "Some of these results are doubtful; see the notes after them.", "values": {"magnetic_order": "antiferromagnetic", "kind_of_order_is_decided_in_this_method": true, "net_moment_μB_per_formula_unit": 0.0, "site_moments_μB": {"V": [2.2, -2.2]}, "list_of_orders": [{"order": "the ground state's order (spins opposed in all of the V–V pairs at 4.07 Å and all at 5.42 Å)", "energy_meV_per_magnetic_atom": -30}, {"order": "spins opposed in all of the V–V pairs at 4.07 Å and half at 5.42 Å", "energy_meV_per_magnetic_atom": -23}, {"order": "spins opposed in none of the V–V pairs at 4.07 Å and all at 5.42 Å", "energy_meV_per_magnetic_atom": -15.5}, {"order": "spins opposed in all of the V–V pairs at 4.07 Å and none at 5.42 Å", "energy_meV_per_magnetic_atom": -14.9}, {"order": "parallel spins", "energy_meV_per_magnetic_atom": 0}]}, "structure": {"cell": {"a": 5.41, "c": 4.063}, "sites": [["In", "1a", 0, 0, 0], ["V", "1d", 0.5, 0.5, 0.5], ["Br", "2e", 0, 0.5, 0.5], ["F", "1c", 0.5, 0.5, 0]], "relaxed_in": "r²SCAN+U (U = 1 eV on V)", "starting_structure": "a calculated one from the Alexandria database"}, "ground_state": {"method": "r²SCAN+U", "program": "dft", "energy_above_hull_meV_per_atom": 96}, "notes_on_the_results": {"notes": ["By their coarse meshes of k-points, the list's energies can be several meV off.", "Spins are opposed in all of the V–V pairs at 4.06 Å and in all at 5.41 Å. The spins form alternating (111) layers, 2.8 Å apart. The pairs that Br or F bridges at over 140° are V–F–V at 4.06 Å (180°), all opposed; and V–Br–V at 5.41 Å (180°), all opposed.", "This is the lowest state found from seven collinear starts. The list's distances and energies, per V, are from rougher runs with fewer k-points, on the structure relaxed from parallel spins. With the two compared states relaxed and with the full k-points, this state lies 31 meV per V below parallel spins. The list leaves out further states, from −8.1 up."]}}